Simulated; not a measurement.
{"formula": "Y2HfO5", "space_group": "Cmcm", "property": "spin–orbit splittings at the band edges", "method": {"name": "r²SCAN with spin–orbit coupling", "program": "dft", "known_error": "In our tests on 11 semiconductors with no atom heavier than tellurium, r²SCAN's split-off energies were typically 5% under the measured ones (in Carrier and Wei, arXiv:cond-mat/0403409), while its gaps are usually too narrow, and its spin splittings have had only one test against measurement (Sakano et al., arXiv:1205.3005)."}, "notes": ["The bands, and so the gap, were made self-consistent with spin–orbit coupling, with no atom moved.", "The crystal has an inversion, which with time reversal keeps every level twofold, so no band's spins are split.", "Coordinates of k are in the reciprocal axes of the conventional cell.", "The remaining notes are on the crystal's structure and ground state.", "The gap in r²SCAN is typically 20 to 30% too narrow, by our tests."], "caution": "The crystal's structure or ground state is in some doubt; see the notes after the results.", "structure": {"cell": {"a": 4.09, "b": 11.188, "c": 10.835}, "sites": [["Y", "8f", 0, 0.1395, 0.0662], ["Hf", "4c", 0, 0.8231, 0.25], ["O", "4c", 0, 0.2653, 0.25], ["O", "8f", 0, 0.0486, 0.6191], ["O", "8f", 0, 0.2909, 0.5875]], "relaxed_in": "r²SCAN", "starting_structure": "a calculated one from the Materials Project"}, "values": {"r²SCAN_gap_without_the_coupling_eV": 4.74, "r²SCAN_gap_with_the_coupling_eV": 4.74, "valence_top_at": "near k = (0.33, 0, 0)", "conduction_bottom_at": "Γ", "valence_spin_splitting_meV": 0, "valence_spin_splitting_coefficient_α_eV_Å": 0, "conduction_spin_splitting_meV": 0, "conduction_spin_splitting_coefficient_α_eV_Å": 0}, "ground_state": {"method": "r²SCAN", "program": "dft", "energy_above_hull_meV_per_atom": 50, "magnetic_order": "none"}, "notes_on_the_results": {"notes": ["Without the coupling, neither edge is a threefold level that lies clear of the other bands, so no split-off energy is given.", "The remaining notes are on the crystal's structure and ground state.", "Another structure of this formula, one from the Materials Project in space group Pnma, lies 18 meV per atom below the crystal."]}, "run_times": {"this_property": ["r²SCAN+SOC single point with band energies (16 atoms, 48 k-points, with a search for the band edges): 2.7 min on 16 vCPUs (AMD EPYC)."]}}